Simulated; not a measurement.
{"material": "amorphous Hf₅₆Lu₄₄ oxide", "family": "amorphous high-κ oxides", "design": {"base": "Hf", "second": "Lu", "second_percent": 44, "third": null, "third_percent": 0, "fourth": null, "fourth_percent": 0, "nitrogen": 0}, "nominal_atomic_percent": {"Hf": 20.14, "Lu": 15.83, "O": 64.03}, "method": "One cell of this glass, which learned potentials quenched from the melt and DFT then relaxed. One cell's values scatter about the glass's. Springs kept the hot anions from pairing. So fast a quench leaves more disorder than a real glass has, and the composition may really crystallise or unmix. VASP then calculated the cells in r²SCAN+rVV10 at one k-point, without spin. A cell counts as relaxed if no force is over 0.15 eV/Å. A learned potential proposes how the ions follow a strain or a field, and directions in which it slides are pinned. That can leave one cell's modulus a fifth too high. The moduli are Voigt's averages, an upper bound. Neighbours are counted within 1.32 times the cation's usual distance to its three nearest anions, and their means are over the cations. The mean bond length averages each kind of bond's median. The formation energy is from the elements' crystals and molecules, whose runs had their own cutoff and k-meshes, with no correction. The electrons' responses are plain r²SCAN's. The spectrum is of independent electrons on a finer mesh, with the empty bands raised by HSE06's shift. Tauc's line is fitted where α is 30,000 to 200,000 per cm, and no gap is given where it ends well below the cells' lowest transitions. The index is at 633 nm, from ε∞ in a finite field, with that spectrum's dispersion.", "check_against_measurements": {"summary": "Against measurements on dense films and bulk glasses of oxides and oxynitrides, this method's mean error, and its root-mean-square error in a change, were: density 1% low and 5% (45 cases); Young's modulus 18% low and 21% (29 cases); index 1% high and 3% (34 cases); dielectric constant κ 3% low and 37% (76 cases); Tauc gap 13% low and 23% (31 cases, and 1 with no value). Over amorphous materials of all sorts, they were 1% high and 2% for 50 bond lengths, and 1% high and 13% for 53 coordination numbers. No formation energy or thermal conductivity was compared.", "properties": {"density": {"bar": "met", "least_change_taken_as_resolved": "12%"}, "Young's modulus": {"bar": "missed, with an error in a change of 21% (23% among films), against a bar of 11% and 64% for predicting no change", "least_change_taken_as_resolved": "26%"}, "refractive index": {"bar": "missed, with an error in a change of 4.1% among films, against a bar of 3.5% and 19% for predicting no change", "least_change_taken_as_resolved": "7%"}, "dielectric constant κ": {"bar": "missed, with an error in a change of 37% (45% among films), against a bar of 15% and 90% for predicting no change", "least_change_taken_as_resolved": "57%"}, "Tauc gap": {"bar": "missed, with an error in a change of 23%, against a bar of 9% and 39% for predicting no change", "least_change_taken_as_resolved": "26%"}, "mean bond length": {"bar": "missed, with an error in a change of 2.7% among films, against a bar of 2% and 22% for predicting no change", "least_change_taken_as_resolved": "4%"}, "mean coordination number": {"bar": "missed, with an error in a change of 13% (15% among films), against a bar of 10% and 69% for predicting no change", "least_change_taken_as_resolved": "17%"}}}, "atoms_in_the_cell": {"Hf": 20, "Lu": 16, "O": 64}, "density_g_per_cm3": 9.476, "youngs_modulus_gpa": 145.882, "mean_coordination": 6.25, "mean_bond_length_angstrom": 2.166, "formation_energy_ev_per_atom": -3.765, "static_dielectric_constant": 16.52, "refractive_index": 2.047, "tauc_gap_ev": 5.501, "bulk_modulus_gpa": 134.903, "shear_modulus_gpa": 55.268, "electronic_dielectric_constant": 4.074, "hse06_gap_between_levels_at_gamma_ev": 5.022, "failures": [], "structure_from_the_learned_potential": {"cubic_cell_side_angstrom": 10.952, "positions_angstrom": {"Hf": [[7.432, 1.415, 2.231], [10.164, 7.826, 6.135], [4.594, 3.201, 2.846], [6.545, 3.239, 5.72], [5.089, 8.158, 8.597], [6.368, 0.271, 10.238], [1.676, 9.423, 8.361], [1.185, 4.129, 8.84], [7.437, 4.778, 2.91], [10.094, 4.653, 5.464], [6.644, 6.726, 6.165], [9.241, 9.908, 9.156], [6.383, 9.245, 3.901], [9.59, 10.021, 3.404], [3.686, 0.824, 8.884], [4.502, 3.776, 8.413], [0.849, 10.117, 0.449], [0.368, 6.701, 10.605], [4.2, 6.707, 3.536], [9.425, 7.103, 2.219]], "Lu": [[0.897, 1.661, 3.266], [8.66, 6.17, 8.809], [3.888, 5.851, 0.367], [2.594, 6.909, 6.443], [2.383, 3.527, 5.737], [4.101, 0.829, 5.599], [1.428, 8.366, 3.092], [6.695, 8.233, 0.849], [4.203, 10.603, 1.918], [6.878, 3.435, 10.637], [1.485, 4.923, 2.666], [9.422, 2.456, 7.942], [10.033, 2.058, 0.534], [7.963, 0.015, 6.201], [2.423, 2.381, 0.613], [0.506, 0.042, 6.027]], "O": [[5.156, 10.222, 8.679], [3.764, 2.204, 7.286], [5.942, 7.307, 4.333], [2.109, 10.822, 9.817], [6.256, 1.296, 6.153], [2.943, 7.915, 4.55], [4.433, 2.887, 4.852], [1.977, 5.407, 10.393], [0.957, 0.974, 1.178], [8.169, 0.444, 8.376], [8.225, 3.415, 1.558], [2.803, 2.794, 9.516], [4.361, 0.506, 10.861], [2.827, 10.708, 7.26], [0.276, 3.643, 7.036], [6.85, 5.101, 4.843], [8.286, 4.042, 9.185], [0.608, 3.709, 4.306], [4.873, 10.562, 4.019], [5.056, 7.556, 10.506], [7.578, 6.348, 1.666], [0.642, 3.307, 1.588], [9.649, 9.716, 5.474], [2.798, 4.786, 7.559], [2.842, 6.753, 2.065], [7.409, 9.436, 10.126], [3.064, 5.188, 4.403], [9.52, 1.017, 2.481], [1.069, 8.609, 6.561], [8.525, 3.51, 6.211], [5.694, 2.355, 1.431], [0.339, 6.45, 1.705], [7.707, 10.927, 3.917], [10.826, 5.695, 8.94], [3.21, 4.085, 1.609], [10.905, 10.526, 8.083], [8.078, 8.695, 2.645], [9.492, 8.201, 8.058], [9.306, 5.408, 3.55], [3.183, 1.633, 2.561], [5.353, 5.131, 2.477], [0.602, 10.496, 3.829], [9.346, 6.976, 10.88], [7.831, 1.47, 0.059], [1.975, 1.475, 5.186], [7.058, 8.88, 5.84], [6.77, 2.826, 3.647], [10.901, 2.749, 9.612], [5.14, 8.475, 2.315], [9.781, 1.249, 6.161], [5.814, 4.486, 7.125], [0.753, 8.535, 10.025], [2.381, 9.549, 1.643], [10.037, 10.87, 10.681], [4.751, 7.162, 6.761], [6.815, 7.121, 8.236], [8.813, 6.244, 6.409], [5.144, 4.647, 10.102], [6.43, 10.656, 1.392], [0.463, 6.155, 5.832], [10.316, 7.893, 3.958], [3.029, 7.912, 8.436], [10.57, 9.023, 1.739], [5.614, 2.08, 9.238]]}}, "structure_relaxed_by_dft": {"cubic_cell_side_angstrom": 10.902, "positions_angstrom": {"Hf": [[7.399, 1.367, 2.224], [10.109, 7.772, 6.099], [4.576, 3.15, 2.818], [6.501, 3.214, 5.69], [5.063, 8.142, 8.534], [6.353, 0.269, 10.147], [1.666, 9.381, 8.33], [1.203, 4.139, 8.803], [7.4, 4.734, 2.892], [10.028, 4.604, 5.455], [6.596, 6.623, 6.164], [9.212, 9.847, 9.115], [6.358, 9.181, 3.9], [9.548, 9.966, 3.38], [3.659, 0.841, 8.83], [4.501, 3.783, 8.385], [0.827, 10.083, 0.445], [0.355, 6.684, 10.555], [4.204, 6.699, 3.538], [9.372, 7.048, 2.215]], "Lu": [[0.851, 1.667, 3.257], [8.619, 6.125, 8.78], [3.878, 5.865, 0.392], [2.571, 6.865, 6.389], [2.377, 3.52, 5.736], [4.087, 0.8, 5.578], [1.436, 8.34, 3.095], [6.679, 8.195, 0.822], [4.188, 10.551, 1.886], [6.848, 3.419, 10.593], [1.461, 4.922, 2.687], [9.427, 2.396, 7.905], [9.957, 2.078, 0.521], [7.917, 0.002, 6.171], [2.382, 2.392, 0.588], [0.544, 0.008, 5.982]], "O": [[5.131, 10.202, 8.585], [3.758, 2.223, 7.241], [5.959, 7.235, 4.328], [2.084, 10.797, 9.77], [6.216, 1.282, 6.131], [2.979, 7.959, 4.541], [4.413, 2.9, 4.825], [1.968, 5.403, 10.364], [0.929, 0.982, 1.176], [8.134, 0.45, 8.338], [8.198, 3.371, 1.556], [2.825, 2.82, 9.453], [4.353, 0.508, 10.779], [2.798, 10.673, 7.214], [0.285, 3.628, 7.018], [6.84, 5.044, 4.813], [8.294, 3.984, 9.152], [0.597, 3.685, 4.308], [4.881, 10.54, 3.973], [5.016, 7.565, 10.457], [7.523, 6.292, 1.647], [0.602, 3.327, 1.591], [9.584, 9.64, 5.435], [2.802, 4.796, 7.545], [2.816, 6.739, 2.088], [7.364, 9.373, 10.02], [3.019, 5.253, 4.483], [9.482, 1.005, 2.483], [1.053, 8.572, 6.529], [8.469, 3.466, 6.215], [5.67, 2.309, 1.402], [0.331, 6.426, 1.681], [7.663, 10.872, 3.888], [10.774, 5.677, 8.898], [3.182, 4.074, 1.627], [10.842, 10.508, 8.044], [8.04, 8.632, 2.662], [9.463, 8.141, 8.023], [9.264, 5.353, 3.54], [3.161, 1.611, 2.533], [5.306, 5.102, 2.486], [0.618, 10.42, 3.796], [9.273, 6.967, 10.829], [7.799, 1.45, 0.048], [1.98, 1.463, 5.148], [6.992, 8.856, 5.849], [6.729, 2.779, 3.625], [0.023, 2.721, 9.585], [5.111, 8.405, 2.326], [9.76, 1.238, 6.059], [5.793, 4.522, 7.073], [0.699, 8.519, 9.961], [2.37, 9.504, 1.603], [9.965, 10.83, 10.639], [4.72, 7.146, 6.723], [6.768, 7.063, 8.22], [8.759, 6.189, 6.385], [5.136, 4.659, 10.068], [6.42, 10.564, 1.35], [0.449, 6.106, 5.812], [10.286, 7.83, 3.937], [3.007, 7.878, 8.421], [10.501, 8.978, 1.721], [5.603, 2.099, 9.176]]}}, "run_times": ["melt and quench on the learned potential PET-MAD-S 1.6 (with VASP's single points, to correct its pressure), 6 runs (100 to 103 atoms): 9,512 to 12,890 s each on 4 vCPUs (AMD EPYC).", "r²SCAN+rVV10 relaxation in VASP, 6 runs (100 to 103 atoms): 1,650 to 9,046 s each on 16 vCPUs (AMD EPYC, Intel Xeon).", "r²SCAN response to a field in VASP, 4 runs (100 to 103 atoms): 1,679 to 4,085 s each on 16 vCPUs (AMD EPYC, Intel Xeon).", "r²SCAN+rVV10 force constants in VASP, 4 runs (100 to 103 atoms): 1,022 to 2,123 s each on 16 vCPUs (AMD EPYC).", "r²SCAN+rVV10 elastic constants in VASP, 6 runs (100 to 103 atoms): 1,650 to 4,106 s each on 16 vCPUs (AMD EPYC, Intel Xeon).", "HSE06 levels in VASP, 4 runs (100 to 103 atoms): 619 to 1,090 s each on 16 vCPUs (AMD EPYC, Intel Xeon).", "r²SCAN optical spectrum in VASP, 4 runs (100 to 103 atoms): 948 to 1,807 s each on 16 vCPUs (AMD EPYC, Intel Xeon)."]}